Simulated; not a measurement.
{"subject": "4H-SiC with Ge on 2.78% of the C sites (1.3×10²¹ cm⁻³)", "series": ["Dopants on 2.78% of the C sites of 4H-SiC (1.3×10²¹ cm⁻³)", "Ge on C in 4H-SiC"], "host": {"name": "4H-SiC", "space_group": "P6_3mc", "conventional_vectors_ang": {"a": [1.539, -2.665, 0.0], "b": [-3.078, 0.0, 0.0], "c": [0.0, 0.0, -10.077]}, "about": "Its lattice was relaxed beforehand in our DFT code, with r²SCAN.", "conduction_edge_at": "M", "valence_edge_at": "Γ"}, "cell": {"about": "One neutral dopant in a periodic cell with the undoped lattice, so the dopants form an ordered array, all of them substitutional, with no pairs, clusters or compensating defects. It doesn't show whether so much can be dissolved, or how much of it would be active in a real sample. In particular, one neutral dopant can't form a negative DX centre by taking another's electron.", "formula": "Si36C35Ge", "nearest_dopants_apart_ang": 9.2, "vectors_ang": [[9.233, 0.0, 0.0], [-4.617, 7.996, 0.0], [0.0, 0.0, 10.077]]}, "structure": {"method": "r²SCAN in VASP 6.6.1 (our patched build), on a k-mesh of 3×3×3, through Γ, with our own optimiser. PBEsol first relaxed 12 starts with no symmetry in a cell of 72 atoms: the dopant on each of the 2 distinct sites, and on the best one or two, with its neighbours moved out or in, with a bond broken in either of two ways, and shaken. r²SCAN then relaxed the lowest few there, each with the symmetry that it nearly had, and the best once more with no symmetry and a bond stretched. A form with less symmetry is taken only if it's lower by about 0.03 eV. In r²SCAN, a dopant whose valence differs from the replaced atom's began with a moment, and unless one is given lost it, or was lower without it. A hybrid's own relaxation, which wasn't run, might trap a carrier that this leaves free.", "site": "C 2a, beside 4 Si (quasi-cubic)", "point_group": "3m", "keeps_the_site's_symmetry": true, "dopant's_move_ang": 0.03, "bonds_ang": ["Si 2.149", "Si 2.149", "Si 2.149", "Si 2.157"], "the_replaced_atom's_bonds_ang": ["Si 1.886", "Si 1.886", "Si 1.886", "Si 1.889"], "atoms_near_the_dopant_ang": ["Ge 0.000 0.000 0.000", "Si -1.742 -1.005 0.758", "Si 1.741 -1.006 0.758", "Si 0.000 2.011 0.758", "Si 0.000 0.000 -2.157", "C -1.566 2.706 0.033", "C 1.560 -2.709 0.033", "C 3.126 0.004 0.033", "C 1.566 2.706 0.033", "C -3.126 0.003 0.033", "C -1.560 -2.709 0.033", "C 0.000 -1.820 -2.552", "C -1.576 0.910 -2.552", "C 1.576 0.910 -2.552", "Si 0.000 0.000 3.159", "C -1.577 -0.910 2.622", "C 1.577 -0.910 2.622", "C 0.000 1.821 2.622", "Si -1.539 2.666 -1.859", "Si 1.539 -2.666 -1.859", "Si 3.078 0.000 -1.859", "Si 1.539 2.666 -1.859", "Si -3.078 0.000 -1.859", "Si -1.539 -2.666 -1.859", "Si -3.078 1.777 0.674", "Si 0.000 -3.555 0.674", "Si 3.078 1.777 0.674"], "other_forms": [{"energy_over_it_eV": 0.02, "site": "C 2b, beside 4 Si (hexagonal)", "point_group": "3m", "keeps_the_site's_symmetry": true, "dopant's_move_ang": 0.01, "bonds_ang": ["Si 2.145", "Si 2.145", "Si 2.145", "Si 2.168"]}], "notes": ["Another site or form lies close, and the other methods might prefer it."]}, "lattice_strain": {"method": "r²SCAN in VASP 6.6.1 (our patched build): the doped cell's stress, less the undoped cell's and corrected for the plane waves' cutoff and the forces left on its atoms, over the host's stiffness. This is the strain that would free the cell, to first order, averaged over the dopant's orientations. It includes the free carriers' own effect. The bands below are at the undoped lattice, and the gap's further change is the undoped host's under this strain, in r²SCAN.", "known_error": "Against measured lattices, for 17 dopants in Si, Ge, diamond, GaAs, GaSb and two oxides, the median error in the strain over the dopants' density was 0.25 Å³, or 9%, with every sign right, which passed our check. In those oxides, Nb's in SrTiO₃ was 1% too large, and Sn's in In₂O₃ 37% too small. It has no layered host.", "mean_linear_strain_percent": 0.759, "by_axis_percent": {"across c": 0.747, "along c": 0.783}, "linear_strain_over_the_dopants'_density_ang3": 5.65, "gap's_further_change_eV": -0.013}, "bands": {"method": "Each method is a self-consistent run in VASP 6.6.1 (our patched build) on the structure above, with a Gaussian smearing of 0.08 eV and no spin–orbit coupling. Our own script unfolds its orbitals by projecting them on the host's Bloch states. A doped cell's band edge is where most of the weight of the host's edge state has gone, so the dopant's own states may lie in the gap beyond it. Where the dopant splits degenerate states, an edge or valley is the mean of those that fold onto one k-point of the cell. Changes are from the same cell with no dopant, and an edge's own shift is against the mean potential at the cores of the host's atoms beyond the dopant's neighbours. A share on an atom is that of the weight within all the atoms' spheres. Carriers count as free where over half of their orbital (or 35%, if that gives a whole number of them) lies on the host's few states nearest the edge, or nearly all on its nearest dozen, and the edge itself holds some. Two filled orbitals that share one such state evenly count as one. The plane waves reach 430 eV, with the PAW files C_GW, Ge_d_GW and Si_GW. The array folds host states near the conduction edge onto each other, and the dopant's self-consistent potential mixes them. The scattering potential is the root-mean-square matrix element between those that first become nearly level, about 0.40 eV from the edge and 0.79 Å⁻¹ apart, times the cell's volume. Where a second band is nearly level at the same wavevector, the mean includes the element with it too, which may be zero by symmetry. In the Born approximation the rate of scattering between them goes as its square. It isn't a mobility, and says nothing of scattering between other states. It's left out where the dopant mixes them strongly with further levels. Levels are from the doped cell's valence edge, and their ranges are over the k-points that were run. The dopant's own are the states with over a quarter of their weight on it, within the energies that were looked at. For these levels, an edge that isn't well defined is taken as the undoped cell's, aligned by the potential at the cores, or, in a cell with no free carriers or partly filled band, as its lowest empty level, if that is higher.", "known_error": "For 11 isovalent dopants in tetrahedral hosts and In₂O₃, HSE06's change of gap, with the lattice free, always had the measured sign, and a median error of 0.02 eV, or 18% (15 to 34% in the meta-GGAs). It missed our check on the differences between one host's dopants. In our tests on F in ZnO and Al in Si, a cutoff of 620 eV with finer grids moved the meta-GGAs' change of gap, Fermi level and mass by at most 1%. For Al in 54 atoms of Si, a finer k-mesh moved HSE06's by 3%, 1% and under 1%. The array's shape matters. For 147 dopants in two shapes of cell, scaled to one concentration, r²SCAN's change of gap differed by a median of 0.012 eV (28% of it), and for one in ten by over 0.04 eV, or more than its own size.", "HSE06, a screened hybrid": {"k_mesh": "2×2×2, shifted off Γ", "spin": "It was run without spin.", "outcome": "It gives no free carriers.", "undoped_gap_eV": 3.137, "conduction_edge": {"shift_eV": 0.012, "weight_kept_percent": 97, "on_the_dopant_percent": 1.7, "split_between": [{"shift_eV": -0.006, "weight_percent": 81}, {"shift_eV": 0.106, "weight_percent": 15}]}, "valence_edge": {"note": "It isn't well defined, since the dopant spreads its weight over levels that lie well apart.", "split_between": [{"shift_eV": -0.245, "weight_percent": 64}, {"shift_eV": 0.716, "weight_percent": 32}]}, "gap_between_the_cell's_filled_and_empty_bands_at_the_k_points_run_eV": 2.414, "conduction_band_at_the_level_that_one_electron_for_each_dopant_would_reach": {"slope_over_the_undoped_band's": 0.99, "at_each_pair_of_k_points": [0.92, 1.0, 1.01, 1.01], "with_only_the_seven_nearest_put_down_to_the_array": 0.99, "with_the_array's_own_slowing": 0.95, "weight_kept_percent": 93, "on_the_dopant_percent": 1.9, "mostly_in_its_shell": "s", "on_the_replaced_atom_when_undoped_percent": 1.0}, "scattering_potential_for_electrons_eV_ang3": 6.0, "impurity_bands_in_the_gap": [{"range_at_its_few_k_points_eV": [0.09, 0.72], "on_the_dopant_percent": 27, "on_its_neighbours_percent": 18, "can_hold_electrons": 2}, {"range_at_its_few_k_points_eV": [0.23, 0.72], "on_the_dopant_percent": 27, "on_its_neighbours_percent": 19, "can_hold_electrons": 2}], "dopant's_own_levels": [{"shell": "p", "range_at_its_few_k_points_eV": [0.01, 0.09], "on_the_dopant_percent": 26}, {"shell": "p", "range_at_its_few_k_points_eV": [0.49, 0.71], "on_the_dopant_percent": 27}], "energies_looked_at_eV": [-1.4, 6.6], "notes": ["Its k-mesh is too coarse to give a wide band's mean level or filling, and may part one such band into several entries."]}, "r²SCAN, a meta-GGA": {"k_mesh": "6×6×6, shifted off Γ", "spin": "It was run without spin.", "outcome": "It gives no free carriers.", "undoped_gap_eV": 2.605, "conduction_edge": {"shift_eV": 0.017, "weight_kept_percent": 97, "on_the_dopant_percent": 1.7, "split_between": [{"shift_eV": 0.001, "weight_percent": 84}, {"shift_eV": 0.119, "weight_percent": 13}]}, "valence_edge": {"note": "It isn't well defined, since the dopant spreads its weight over levels that lie well apart.", "split_between": [{"shift_eV": -0.236, "weight_percent": 64}, {"shift_eV": 0.683, "weight_percent": 32}]}, "gap_between_the_cell's_filled_and_empty_bands_at_the_k_points_run_eV": 1.923, "conduction_band_at_the_level_that_one_electron_for_each_dopant_would_reach": {"slope_over_the_undoped_band's": 0.99, "at_each_pair_of_k_points": [0.91, 1.0, 1.01, 1.01], "with_only_the_seven_nearest_put_down_to_the_array": 0.99, "with_the_array's_own_slowing": 0.94, "weight_kept_percent": 93, "on_the_dopant_percent": 1.9, "mostly_in_its_shell": "s", "on_the_replaced_atom_when_undoped_percent": 1.1}, "scattering_potential_for_electrons_eV_ang3": 8.0, "impurity_bands_in_the_gap": [{"mean_eV": 0.17, "range_eV": [-0.08, 0.68], "filled_percent": 100, "on_the_dopant_percent": 26, "on_its_neighbours_percent": 17, "can_hold_electrons": 2}, {"mean_eV": 0.45, "range_eV": [0.12, 0.68], "filled_percent": 100, "on_the_dopant_percent": 26, "on_its_neighbours_percent": 18, "can_hold_electrons": 2}], "dopant's_own_levels": [{"shell": "p", "lies": "in the gap", "mean_eV": 0.2, "range_eV": [-0.44, 0.68], "filled_percent": 100, "on_the_dopant_percent": 27}], "energies_looked_at_eV": [-1.4, 6.1]}, "TASK, a meta-GGA made for band gaps": {"k_mesh": "6×6×6, shifted off Γ", "spin": "It was run without spin.", "outcome": "It gives no free carriers.", "undoped_gap_eV": 2.955, "conduction_edge": {"shift_eV": 0.017, "weight_kept_percent": 97, "on_the_dopant_percent": 2.1}, "valence_edge": {"note": "It isn't well defined, since the dopant spreads its weight over levels that lie well apart.", "split_between": [{"shift_eV": -0.243, "weight_percent": 64}, {"shift_eV": 0.73, "weight_percent": 32}]}, "gap_between_the_cell's_filled_and_empty_bands_at_the_k_points_run_eV": 2.233, "conduction_band_at_the_level_that_one_electron_for_each_dopant_would_reach": {"slope_over_the_undoped_band's": 0.99, "at_each_pair_of_k_points": [0.88, 1.02, 1.0, 1.0], "with_only_the_seven_nearest_put_down_to_the_array": 0.98, "with_the_array's_own_slowing": 0.93, "weight_kept_percent": 95, "on_the_dopant_percent": 1.8, "mostly_in_its_shell": "s", "on_the_replaced_atom_when_undoped_percent": 1.1}, "scattering_potential_for_electrons_eV_ang3": 11.0, "impurity_bands_in_the_gap": [{"mean_eV": 0.19, "range_eV": [-0.07, 0.73], "filled_percent": 100, "on_the_dopant_percent": 26, "on_its_neighbours_percent": 17, "can_hold_electrons": 2}, {"mean_eV": 0.48, "range_eV": [0.13, 0.73], "filled_percent": 100, "on_the_dopant_percent": 27, "on_its_neighbours_percent": 18, "can_hold_electrons": 2}], "dopant's_own_levels": [{"shell": "p", "lies": "in the gap", "mean_eV": 0.22, "range_eV": [-0.45, 0.73], "filled_percent": 100, "on_the_dopant_percent": 27}], "energies_looked_at_eV": [-1.4, 6.5]}, "LAK, a meta-GGA made for gaps and bonding": {"k_mesh": "6×6×6, shifted off Γ", "spin": "It was run without spin.", "outcome": "It gives no free carriers.", "undoped_gap_eV": 3.008, "conduction_edge": {"shift_eV": 0.005, "weight_kept_percent": 97, "on_the_dopant_percent": 1.8, "split_between": [{"shift_eV": -0.005, "weight_percent": 88}, {"shift_eV": 0.1, "weight_percent": 9}]}, "valence_edge": {"note": "It isn't well defined, since the dopant spreads its weight over levels that lie well apart.", "split_between": [{"shift_eV": -0.237, "weight_percent": 64}, {"shift_eV": 0.723, "weight_percent": 31}]}, "gap_between_the_cell's_filled_and_empty_bands_at_the_k_points_run_eV": 2.281, "conduction_band_at_the_level_that_one_electron_for_each_dopant_would_reach": {"slope_over_the_undoped_band's": 0.99, "at_each_pair_of_k_points": [0.9, 1.01, 1.0, 1.0], "with_only_the_seven_nearest_put_down_to_the_array": 0.98, "with_the_array's_own_slowing": 0.93, "weight_kept_percent": 94, "on_the_dopant_percent": 1.9, "mostly_in_its_shell": "s", "on_the_replaced_atom_when_undoped_percent": 1.0}, "scattering_potential_for_electrons_eV_ang3": 14.0, "impurity_bands_in_the_gap": [{"mean_eV": 0.21, "range_eV": [-0.04, 0.72], "filled_percent": 100, "on_the_dopant_percent": 26, "on_its_neighbours_percent": 18, "can_hold_electrons": 2}, {"mean_eV": 0.49, "range_eV": [0.17, 0.72], "filled_percent": 100, "on_the_dopant_percent": 27, "on_its_neighbours_percent": 19, "can_hold_electrons": 2}], "dopant's_own_levels": [{"shell": "p", "lies": "in the gap", "mean_eV": 0.24, "range_eV": [-0.4, 0.72], "filled_percent": 100, "on_the_dopant_percent": 27}], "energies_looked_at_eV": [-1.4, 6.5]}, "agreement": "The methods agree on the number of free carriers."}, "run_times": ["PBEsol relaxation of a doped cell in VASP, 12 runs (72 atoms): 144 to 454 s each on 8 vCPUs (AMD EPYC, Intel Xeon).", "r²SCAN relaxation of a doped cell in VASP, 2 runs (72 atoms): 511 to 676 s each on 16 vCPUs (AMD EPYC).", "r²SCAN relaxation of a doped cell in VASP (72 atoms): 1,361 s on 32 vCPUs (AMD EPYC).", "r²SCAN stress of the doped cell in VASP (72 atoms): 841 s on 32 vCPUs (AMD EPYC).", "r²SCAN stress of the undoped cell in VASP (72 atoms): 927 s on 32 vCPUs (AMD EPYC).", "r²SCAN bands of the doped cell in VASP (72 atoms): 903 s on 32 vCPUs (AMD EPYC).", "r²SCAN bands of the undoped cell in VASP (72 atoms): 363 s on 32 vCPUs (AMD EPYC).", "TASK bands of the doped cell in VASP (72 atoms): 756 s on 32 vCPUs (AMD EPYC).", "TASK bands of the undoped cell in VASP (72 atoms): 345 s on 32 vCPUs (Intel Xeon).", "LAK bands of the doped cell in VASP (72 atoms): 1,337 s on 32 vCPUs (AMD EPYC).", "LAK bands of the undoped cell in VASP (72 atoms): 442 s on 32 vCPUs (AMD EPYC).", "HSE06 bands of the doped cell in VASP (72 atoms): 2,392 s on 32 vCPUs (AMD EPYC).", "HSE06 bands of the undoped cell in VASP (72 atoms): 2,150 s on 32 vCPUs (AMD EPYC)."]}